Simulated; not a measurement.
{"property": "how strain changes a hop's barrier", "host": "zinc-blende CdTe", "formula": "CdTe", "defect": "an interstitial As", "symbol": "As_i", "method": "Plane-wave PAW DFT, in a supercell of 256 sites with one k-point away from Γ, Gaussian smearing of 0.01 eV and no symmetry, at 0 K and without vibrations, dispersion or spin–orbit coupling. The starts are the lowest form and the highest saddle of the lowest path for long-range travel that a search with elastic bands had found in r²SCAN, without strain and with an older build. r²SCAN relaxed the atoms to 0.005 eV/Å without strain, and to 0.01 at each strain of the series. The saddle, to twice those forces, came from a minimum-mode search that tested its curvature and order once but not its ends, and was mostly followed by relaxations across that mode and our own Newton steps along it. HSE06, PBEsol and DD-r²SCAN each moved the atoms again, without strain. Each method has its own lattice and elastic constants, and its cutoff's middle is 450 eV in r²SCAN, 390 eV in HSE06, 390 eV in PBEsol and 450 eV in DD-r²SCAN. DD-r²SCAN is a dielectric-dependent global hybrid on r²SCAN, whose 13.3% of exact exchange is the inverse of r²SCAN's optical permittivity. Each relaxed cell was searched for lower electronic states. A strained one starts from the unstrained structure and magnetic order, so another form may come lower under strain. Dipoles come from the stress less the perfect supercell's, averaged over the defect's own symmetry. Charged formation energies have Kumagai and Oba's correction, with r²SCAN's static permittivity and its slope in the strain. Their dipoles take the band edge's own slope, in place of the program's estimated offset. A barrier is a plain difference of energies.", "known_error": "This kind missed its check against measurements. The main methods missed five measured migration volumes, all small, by 93% of their mean size on average. Only one was in a host with a gap, germanium, where r²SCAN has the right sign but over twice the size. No saddle's anisotropy was checked. A migration volume can depend on the supercell's size, mostly in oxides and Ge. In r²SCAN a larger supercell changed 13 of 77 migration volumes by over 10% and 0.5 Å³, with a median of 19% among those. Ten of them were among the 32 in oxides, and two among the five in Ge.", "definitions": "Strain and stress are positive in tension. The conventional cell's a lies along x and its b in the plane of x and y, and tensors are listed as xx, yy, zz, yz, xz and xy. The elastic dipole is minus the formation energy's slope in the strain, with the atoms' chemical potentials fixed. The relaxation volume is that energy's slope in the pressure, where 1 Å³ is 6.24 meV/GPa. It's the crystal's change of volume at a fixed number of sites. An atom's listed neighbours are only its nearest, and may leave out bonds that are over about a tenth longer. A charged defect's values depend on where its electrons go, and have the Fermi level tied to the valence band's top unless they name the conduction band. Where a strain splits either edge, dipoles and slopes take its mean. The barrier is the saddle's energy over the lowest form's, which needn't lie beside it, and leaves out the defect's formation. The migration dipole is the saddle's less the mean over the lowest form's orientations, and a positive migration volume means that pressure raises the barrier. Under biaxial strain the crystal is a film on the named plane with a free face, and under uniaxial stress a bar along the named direction with free sides, both by linear elasticity. Slopes are for the printed orientation under each equivalent plane or direction. The series takes at each sign the one that lowers the energy most, as if the defect could turn, and does so for the form and the saddle separately, so it gives the easiest copy of this hop, which needn't be enough for long-range travel. The barrier's slopes hold only while a strain splits the lowest form's orientations by less than kT.", "notes": ["Another saddle on the path lay within 0.15 eV of this one, and could become the highest under strain.", "Another form lay within 0.15 eV of the lowest, and could fall below it under strain.", "This charge needn't be the stable one at a given Fermi level.", "HSE06 has no value for the saddle, since an atom moved 0.71 Å from r²SCAN's structure.", "At a biaxial strain of +2% in r²SCAN, the saddle may have changed its form, as an atom moved 0.32 Å.", "The series has no value for the saddle at a volume change of +1.5%, since the search left this saddle."], "host_crystal": {"space_group": "F-43m", "a_b_c_Å": {"r²SCAN": [6.557, 6.557, 6.557], "HSE06": [6.564, 6.564, 6.564], "PBEsol": [6.489, 6.489, 6.489], "DD-r²SCAN": [6.542, 6.542, 6.542]}, "volume_per_atom_Å3": {"r²SCAN": 35.25, "HSE06": 35.35, "PBEsol": 34.16, "DD-r²SCAN": 34.99}, "bulk_modulus_GPa": {"r²SCAN": 40, "HSE06": 40, "PBEsol": 41, "DD-r²SCAN": 42}, "elastic_constants_in_r²SCAN_GPa": {"C11": 52, "C12": 35, "C44": 20}, "band_gap_eV": {"r²SCAN": 1.17, "HSE06": 1.5, "PBEsol": 0.65, "DD-r²SCAN": 1.83}, "gap_under_pressure_meV_per_GPa": {"r²SCAN": 79.7, "HSE06": 86.0, "PBEsol": 70.5, "DD-r²SCAN": 83.7}}, "lowest_form": {"charge": -1, "net_spin_μB": 0, "structure_in_r²SCAN": {"point_group_within_0.04_Å": "m", "in_words": "One As has 3 Cd at 2.57 to 2.64 Å and 1 Te at 2.63 Å, and lies 1.15 Å from a site of Te, which in the perfect crystal has 4 neighbours at a mean 2.84 Å. One Te lies between the sites, with 1 As at 2.63 Å and 1 Cd at 2.70 Å. The host's other largest moves are Cd by 0.67 Å, Te by 0.40 Å and Cd by 0.35 Å.", "nearest_atoms_Å": ["Te 0.93 -0.15 -0.92", "As -0.93 0.15 0.92", "Cd -1.81 -2.09 1.81", "Cd -1.99 1.25 -1.23", "Cd 1.23 1.25 1.98", "Cd 1.73 -2.60 -1.73", "Te 3.31 -0.59 -3.32", "Cd 4.92 -2.22 -4.92"]}, "Bader_charges_and_volumes_in_r²SCAN": "As -0.57 e and 31.7 Å³; Te -0.47 e and 41.0 Å³; the perfect host's Cd +0.62 e and 24.9 Å³; the perfect host's Te -0.62 e and 45.6 Å³", "elastic_dipole_eV": {"r²SCAN": [4.6, 7.3, 4.6, 3.2, -2.7, -3.2], "HSE06": [4.7, 7.3, 4.7, 3.2, -2.8, -3.2], "PBEsol": [3.9, 6.7, 3.9, 2.7, -2.1, -2.7], "DD-r²SCAN": [4.8, 7.5, 4.8, 3.4, -2.9, -3.4]}, "relaxation_volume_Å3": {"r²SCAN": 21.8, "HSE06": 22.5, "PBEsol": 18.6, "DD-r²SCAN": 21.8}, "relaxation_volume_with_the_Fermi_level_at_the_conduction_band_Å3": {"r²SCAN": 9.0, "HSE06": 8.7, "PBEsol": 7.3, "DD-r²SCAN": 8.4}}, "saddle": {"charge": -1, "net_spin_μB": 0, "structure_in_r²SCAN": {"point_group_within_0.04_Å": "1", "in_words": "One As lies between the sites, with 1 Cd at 2.56 Å, 1 Te at 2.68 Å and 2 Cd at 2.82 to 2.85 Å. One Cd lies between the sites, with 3 Te at 2.79 to 2.84 Å. One Te lies between the sites, with 1 As at 2.68 Å and 3 Cd at 2.75 to 3.04 Å. A site of Cd, which in the perfect crystal has 4 neighbours at a mean 2.84 Å, is empty, with 1 Te at 2.49 Å, 1 Te at 2.82 Å and 2 Te at 2.98 to 3.07 Å from its middle. A site of Te, which in the perfect crystal has 4 neighbours at a mean 2.84 Å, is empty, with 1 Cd at 2.45 Å, 2 Cd at 3.03 to 3.10 Å and 1 Cd at 3.37 Å from its middle. The host's other largest moves are Cd by 0.54 Å, Cd by 0.49 Å and Te by 0.35 Å.", "nearest_atoms_Å": ["Te -0.71 -2.64 -0.47", "Cd 0.63 2.09 -0.33", "As -0.79 -0.59 1.25", "Cd -1.85 -3.07 2.16", "Te 2.72 4.45 -2.48", "Cd 1.49 -0.33 2.40", "Cd 1.65 -3.78 -1.31", "Te -0.46 1.31 -2.78", "Te 3.10 1.31 0.70", "Cd -2.26 -0.11 -1.11", "Te -0.43 4.54 0.64"]}, "Bader_charges_and_volumes_in_r²SCAN": "As -0.59 e and 30.6 Å³; Cd +0.63 e and 24.6 Å³; Te -0.47 e and 40.7 Å³", "elastic_dipole_eV": {"r²SCAN": [6.9, 1.8, 4.2, 3.1, -0.2, -2.4], "PBEsol": [5.7, 0.2, 3.2, 2.7, 0.4, -2.0], "DD-r²SCAN": [7.3, 2.5, 4.4, 3.1, -0.3, -2.5]}, "relaxation_volume_Å3": {"r²SCAN": 17.1, "PBEsol": 11.8, "DD-r²SCAN": 18.1}, "relaxation_volume_with_the_Fermi_level_at_the_conduction_band_Å3": {"r²SCAN": 4.4, "PBEsol": 0.5, "DD-r²SCAN": 4.7}}, "hop": {"largest_moves_between_its_ends": "Cd by (0.9, 1.2, -1.2) Å, As by (-0.4, -1.2, -0.6) Å and Te by (0.0, -0.8, -0.7) Å", "barrier_eV": {"r²SCAN": 0.55, "PBEsol": 0.49, "DD-r²SCAN": 0.6}, "migration_dipole_eV": {"r²SCAN": [1.5, -3.6, -1.3, 3.1, -0.2, -2.4], "PBEsol": [0.9, -4.6, -1.6, 2.7, 0.4, -2.0], "DD-r²SCAN": [1.6, -3.2, -1.3, 3.1, -0.3, -2.5]}, "migration_volume_Å3": {"r²SCAN": -4.6, "PBEsol": -6.8, "DD-r²SCAN": -3.7}, "slopes_of_the_barrier": {"meV_per_%_of_biaxial_strain": {"(0 0 1)": {"r²SCAN": 4, "PBEsol": 15, "DD-r²SCAN": -2}, "(0 1 0)": {"r²SCAN": -50, "PBEsol": -55, "DD-r²SCAN": -46}, "(1 0 0)": {"r²SCAN": 69, "PBEsol": 74, "DD-r²SCAN": 67}}, "meV_per_%_of_strain_under_uniaxial_stress": {"[1 1 0]": {"r²SCAN": 26, "PBEsol": 28, "DD-r²SCAN": 24}, "[1 -1 0]": {"r²SCAN": -22, "PBEsol": -13, "DD-r²SCAN": -26}, "[1 0 -1]": {"r²SCAN": -27, "PBEsol": -24, "DD-r²SCAN": -25}, "[0 1 1]": {"r²SCAN": 4, "PBEsol": 10, "DD-r²SCAN": 2}, "[0 1 -1]": {"r²SCAN": 65, "PBEsol": 64, "DD-r²SCAN": 64}, "[1 0 1]": {"r²SCAN": -24, "PBEsol": -31, "DD-r²SCAN": -20}}}, "classical_rates_with_an_assumed_prefactor_of_1e13_per_s": {"at_400_°C": {"log10_of_hops_per_s": {"r²SCAN": 8.9, "PBEsol": 9.3, "DD-r²SCAN": 8.5}, "factor_at_1_GPa_of_pressure": {"r²SCAN": 1.6, "PBEsol": 2.1, "DD-r²SCAN": 1.5}, "range_of_the_methods_in_decades": 0.8}}}, "agreement_of_the_methods": "Each of the defect's volumes and slopes has 3 to 4 methods. Of the 14 that aren't close to zero, they differ on the sign of 1 (the biaxial slope for the barrier on (0 0 1)), and their range is a median 27% of the largest size.", "series_in_r²SCAN": {"hydrostatic_pressure": {"volume_change_%": [-1.5, 0.0, 1.5], "pressure_GPa": [0.63, 0.0, -0.58], "lowest_form": {"mean_distance_from_As_to_its_3_nearest_Cd_Å": [2.606, 2.616, 2.625]}, "saddle": {"mean_distance_from_As_to_its_3_nearest_Cd_Å": [2.736, 2.746, null]}, "barrier_eV": [0.53, 0.551, null]}, "biaxial_strain_on_(0 0 1)_unless_another_is_named": {"strain_%": [-2.0, -1.0, 0.0, 1.0, 2.0], "stress_GPa": [-0.84, -0.41, 0.0, 0.38, 0.74], "volume_change_per_unit_strain": 0.65, "lowest_form": {"plane": ["(0 1 0)", "(0 1 0)", null, "(0 0 1)", "(0 0 1)"], "mean_distance_from_As_to_its_3_nearest_Cd_Å": [2.608, 2.612, 2.616, 2.62, 2.627]}, "saddle": {"plane": ["(1 0 0)", "(1 0 0)", null, "(0 1 0)", "(0 1 0)"], "mean_distance_from_As_to_its_3_nearest_Cd_Å": [2.747, 2.746, 2.746, 2.836, 2.853]}, "barrier_eV": [0.494, 0.523, 0.551, 0.507, 0.46]}, "uniaxial_stress_along_[1 1 0]_unless_another_is_named": {"strain_%": [-1.0, 0.0, 1.0], "stress_GPa": [-0.4, 0.0, 0.39], "volume_change_per_unit_strain": 0.33, "lowest_form": {"direction": ["[1 0 1]", null, "[1 -1 0]"], "mean_distance_from_As_to_its_3_nearest_Cd_Å": [2.611, 2.616, 2.615]}, "saddle": {"direction": ["[0 1 -1]", null, "[1 0 -1]"], "mean_distance_from_As_to_its_3_nearest_Cd_Å": [2.744, 2.746, 2.739]}, "barrier_eV": [0.532, 0.551, 0.567]}}, "run_times": ["r²SCAN relaxation and search for lower states of the perfect supercell, in the DFT code (256 atoms): 874 s on 32 vCPUs (Intel Xeon).", "r²SCAN relaxation and search for lower states, in the DFT code (257 atoms): 1,297 s on 32 vCPUs (AMD EPYC 9755).", "r²SCAN relaxations and searches for lower states under strain of the perfect supercell, in the DFT code, 8 runs (256 atoms): 649 to 2,309 s each on 32 vCPUs (AMD EPYC, AMD EPYC 9755, Intel Xeon 6975P-C).", "r²SCAN relaxations and searches for lower states under strain, in the DFT code (257 atoms): 10,806 s on 32 vCPUs (Intel Xeon 6975P-C).", "r²SCAN saddle search and search for lower states, in the DFT code (257 atoms): 5,850 s on 32 vCPUs (AMD EPYC 9755).", "r²SCAN saddle searches and searches for lower states under strain, in the DFT code (257 atoms): 15,214 s on 32 vCPUs (Intel Xeon 6975P-C).", "HSE06 relaxation and search for lower states of the perfect supercell, in the DFT code (256 atoms): 171 s on one H100.", "HSE06 relaxation and search for lower states, in the DFT code (257 atoms): 202 s on one H100.", "HSE06 saddle search and search for lower states, in the DFT code (257 atoms): 593 s on one H100.", "PBEsol relaxation and search for lower states of the perfect supercell, in the DFT code (256 atoms): 576 s on 32 vCPUs (AMD EPYC 9755).", "PBEsol relaxation and search for lower states, in the DFT code (257 atoms): 1,112 s on 32 vCPUs (AMD EPYC 9755).", "PBEsol saddle search and search for lower states, in the DFT code (257 atoms): 1,535 s on 32 vCPUs (AMD EPYC 9755).", "DD-r²SCAN relaxation and search for lower states of the perfect supercell, in the DFT code (256 atoms): 246 s on one H100.", "DD-r²SCAN relaxation and search for lower states, in the DFT code (257 atoms): 331 s on one H100.", "DD-r²SCAN saddle search and search for lower states, in the DFT code (257 atoms): 437 s on one H100."]}